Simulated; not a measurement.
{"formula": "K3Pr(PO4)2", "space_group": "P2_1/m", "property": "relaxed structure and formation energy", "method": {"name": "r²SCAN", "program": "our DFT code", "known_error": "On compounds of trivalent lanthanides with 4f in the core in our tests, it missed measured volumes by 1.5% and five formation enthalpies by 0.1 eV per atom on average. Its competing phases and elements may have used any of our builds. Put on one zero, their energies agreed within 0.13 meV per atom in nine of ten, but about one magnetic run in fifty ended in another state."}, "notes": ["A learned potential took the relaxation's first steps, and DFT finished it. No distortion of lower symmetry was looked for, except any that an order of spins or orbitals brings, so the crystal may be unstable against one.", "The hull is built from a list of measured and predicted phases of these elements, in the same method. Most of those were relaxed by a learned potential and then loosely by DFT, which in a few left the potential's cell as it was.", "A label such as K1 counts that element's sites, in the structure's order.", "The formation energy is relative to bcc K, double hcp Pr, black P (measured enthalpies usually start from red P or else from white P, which lies higher) and O₂ molecules.", "Our list of phases has no other structure of this formula, so none was compared.", "Pr is calculated as trivalent, with its 4f electrons held in the core, so their moment and levels are left out. Its PAW file is pslibrary's, regenerated with an added f projector that was set by agreement with VASP.", "Holding 4f in the core leaves false steps in formation energy from one lanthanide to the next. In our tests against measurement, and relative to La₂O₃, the sesquioxides in plain r²SCAN are bound too weakly by 0.4 eV for each Pr, 0.25 for Nd and 0.1 for Sm, and too strongly by up to 0.1 for Tb to Er and 0.2 for Tm. Gd's and Lu's, with 4f in the valence, are 0.15 and 0.2 too weak on that scale. The steps are smaller in alloys. The energy above the hull mostly cancels these steps. A frozen 4f shell overstates the lanthanides' contraction. In our r²SCAN tests against measured cells, insulators' volumes were typically 2% too large with Pr or Nd and 1 to 2% too small with Dy to Tm, against 0.5% too large with Y, La or Lu. Pr's filled 4f level can really lie above the anions' bands, and narrow the gap greatly. Pr₂O₃'s measured optical gap is 3.9 eV (quoted by Boust et al., arXiv:2110.00400), while in our test HSE06 gave 5.3 with Pr's 4f shell frozen.", "The gap in r²SCAN is usually too narrow, unless a real 4f level lies inside it."], "values": {"formation_energy_eV_per_atom": -2.802, "energy_above_hull_meV_per_atom": 0, "band_gap_eV": 5.55, "gap_is_direct": false, "least_direct_gap_eV": 5.59, "density_g_per_cm3": 3.68, "volume_Å3_per_atom": 14.45, "magnetic_order_without_4f_moments": "none", "dimensions_of_bonding": 3, "is_polar": false, "nearest_neighbours_Å": {"P–O": 1.52, "Pr–O": 2.37, "K–O": 2.68}, "neighbours": {"K1": "9 O at 2.69 to 2.98 Å", "K2": "10 O at 2.68 to 3.17 Å [3 more O at 3.79 Å]", "K3": "11 O at 2.68 to 3.15 Å", "Pr": "7 O at 2.37 to 2.54 Å [2 more O at 3.17 Å]", "P1 and P2": "4 O at 1.52 to 1.55 Å", "O1, O3, O5 and O6": "1 P at 1.54 to 1.55 Å, 1 Pr at 2.37 to 2.54 Å and 4 K at 2.69 to 3.17 Å", "O2": "1 P at 1.55 Å, 1 Pr at 2.54 Å and 1 K at 2.68 Å", "O4": "1 P at 1.52 Å and 5 K at 2.68 to 2.99 Å"}, "shortest_distances_of_other_pairs_Å": {"K–P": 3.22, "K–K": 3.43, "K–Pr": 3.77}, "lowest_mixture_of_other_formulas": [{"formula": "K3PO4", "space_group": "Pnma", "share_of_atoms": 0.571, "formation_energy_eV_per_atom": -2.393, "structure_is_from": "the Materials Project"}, {"formula": "PrPO4", "space_group": "P2_1/c", "share_of_atoms": 0.429, "formation_energy_eV_per_atom": -3.246, "structure_is_from": "the Materials Project"}], "energy_above_that_mixture_meV_per_atom": -44}, "structure": {"cell": {"a": 7.459, "b": 5.655, "c": 9.596, "beta": 90.76}, "sites": [["K", "2e", 0.0085, 0.25, 0.1897], ["K", "2e", 0.3003, 0.25, 0.9171], ["K", "2e", 0.8625, 0.25, 0.5951], ["Pr", "2e", 0.5073, 0.25, 0.2932], ["P", "2e", 0.3005, 0.25, 0.5749], ["P", "2e", 0.7374, 0.25, 0.9148], ["O", "2e", 0.216, 0.25, 0.4265], ["O", "2e", 0.5063, 0.25, 0.5576], ["O", "2e", 0.6805, 0.25, 0.0694], ["O", "2e", 0.9408, 0.25, 0.901], ["O", "4f", 0.2421, 0.0268, 0.6548], ["O", "4f", 0.3418, 0.5276, 0.1578]], "relaxed_in": "r²SCAN", "before_relaxation": {"source": "a calculated one from the Materials Project", "space_group": "P2_1/m", "cell": {"a": 7.568, "b": 5.723, "c": 9.677, "beta": 90.89}, "sites": [["K", "2e", 0.0076, 0.25, 0.1909], ["K", "2e", 0.2959, 0.25, 0.917], ["K", "2e", 0.8611, 0.25, 0.594], ["Pr", "2e", 0.5068, 0.25, 0.2925], ["P", "2e", 0.3019, 0.25, 0.5743], ["P", "2e", 0.7352, 0.25, 0.9144], ["O", "2e", 0.2164, 0.25, 0.4262], ["O", "2e", 0.5052, 0.25, 0.5554], ["O", "2e", 0.6803, 0.25, 0.0693], ["O", "2e", 0.9371, 0.25, 0.9003], ["O", "4f", 0.2446, 0.0274, 0.6547], ["O", "4f", 0.3438, 0.528, 0.158]]}}, "notes_on_the_results": {"notes": ["Through its 7 O, Pr shares an edge with 1 P, and corners with 5 P. Through its 4 O, P1 shares an edge with 1 Pr, and corners with 2 Pr. Through its 4 O, P2 shares corners with 3 Pr. That count leaves out K.", "The relaxed crystal is itself among the listed phases, one from the Materials Project, and the Materials Project or the COD lists a sample in its space group.", "No moments survive from a start with parallel spins.", "The band gap is indirect, from a point near k = (0, 0.43, 0.5) to Γ. The least direct gap lies at Γ. Here k is in the reciprocal axes of the conventional cell."]}, "run_times": {"relaxation_and_ground_state": ["The learned potential PET-OMat, first guess at the structure, which DFT may not use (28 atoms): 10 s on 4 vCPUs (AMD EPYC).", "Our DFT code, r²SCAN single point, 2 runs (28 atoms): 10 s (24 k-points, spin-polarised) and 12 s (90 k-points) on 16 vCPUs (AMD EPYC).", "Our DFT code, r²SCAN relaxation (28 atoms, 24 k-points, 6 steps): 15 s on 16 vCPUs (AMD EPYC).", "Our DFT code, r²SCAN single point with band energies, 2 runs (28 atoms, 24 k-points): 7 s (bands at 31 k-points) and 20 s (bands at 73 k-points) on 16 vCPUs (AMD EPYC).", "Our DFT code, r²SCAN single point with band energies (28 atoms, 24 k-points, bands at 9 k-points): 20 s on 4 vCPUs (AMD EPYC).", "Together these used 19 vCPU-minutes."]}}